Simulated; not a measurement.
{"formula": "Zr4GeTe5", "space_group": "C2/m", "property": "optical response and colour of a metal", "method": {"name": "r²SCAN+rVV10", "program": "dft", "known_error": "In our tests on 21 metals, its reflectance near 633 nm missed the measured one by 4 percentage points in the median, but by 19 to 28 in copper, TiN and AuAl₂, and in an earlier test by 38 in VN."}, "notes": ["The spectrum is that of independent particles, without local fields or spin–orbit coupling. The free electrons' damping isn't calculated, but taken as 0.1 eV. The transitions between bands are smeared by 0.1 eV, and their lifetimes, which would smooth peaks and dips, are left out.", "A reflectance is a flat surface's at normal incidence, and the colour is that of its mirror reflection in daylight. They and ε are means over polarisations. The film is free-standing and has that mean ε, and the sunlight is AM1.5G. The sphere is far smaller than the wavelength, and a value for a range is a mean over photon energy. The dip is the lowest clear local minimum from 390 to 750 nm, and its place is only rough.", "The lowest plasmon is taken as the first energy at which ε₁ rises through zero with an ε₂ under 2, or under 5 if that zero is sharp. The strongest peak of energy loss can lie far higher. Over 8 eV ε₁ often grazes zero, so the plasmon can be many eV wide, and another zero could have counted. Its energy hasn't been tested against measurement."], "structure": {"cell": {"a": 17.497, "b": 3.933, "c": 8.132, "beta": 101.98}, "sites": [["Zr", "4i", 0.157, 0, 0.0727], ["Zr", "4i", 0.5004, 0, 0.228], ["Ge", "2a", 0, 0, 0], ["Te", "2c", 0, 0, 0.5], ["Te", "4i", 0.33, 0, 0.1872], ["Te", "4i", 0.3329, 0, 0.6638]], "relaxed_in": "r²SCAN+rVV10", "starting_structure": "a calculated one from the Alexandria database"}, "values": {"unscreened_plasma_energy_of_free_electrons_eV": 2.73, "least_unscreened_plasma_energy_over_polarisations_eV": 1.51, "polarisation_of_plasmon_and_onset": "in the direction in which the crystal conducts best", "lowest_plasmon_eV": 17.3, "interband_onset_eV": null, "reflectance_percent": {"450 nm": 32, "550 nm": 39, "633 nm": 41, "650 nm": 42}, "permittivity_at_633_nm": {"ε1": 3.2, "ε2": 11}, "dip_in_reflectance": {"wavelength_nm": 440, "reflectance_percent": 32}, "interband_ε2": {"0.5 eV": 15, "0.75 eV": 12, "1 eV": 11, "1.25 eV": 17, "1.5 eV": 19, "2 eV": 11, "3 eV": 8.6, "5 eV": 9.7}, "colour_CIELAB": {"L*": 68, "a*": -1, "b*": 7, "C*": 7}, "sunlight_absorbed_by_an_opaque_piece_percent": 57, "daylight_through_a_10_nm_film_percent": 39, "width_of_hyperbolic_range_eV": 0.07, "absorption_of_a_small_sphere_in_water_um2_per_um3": {"400 to 700 nm": 16, "700 to 1350 nm": 5.9}, "mean_interband_ε2_from_800_to_2500_nm": 14}, "ground_state": {"method": "r²SCAN+rVV10", "program": "dft", "energy_above_hull_meV_per_atom": 30, "magnetic_order": "none"}, "notes_on_the_results": {"notes": ["The free electrons' plasma energy is 2.73 eV (3.3 along b, 3.0 along a and 1.5 perpendicular to the ab plane). The plasmon is given for light polarised in the direction in which the crystal conducts best. That polarisation's ε₁ first rises through zero at 0.73 eV, but with an ε₂ of 12 that is too damped to count as a plasmon. The lowest zero that is sharp, or has little loss, is the plasmon at 17.30 eV.", "Up to 8 eV, the mean ε₂ of the transitions between bands has local peaks of 19 at 1.5 eV and 11 at 4.4 eV. For light polarised in the direction in which the crystal conducts best, the ε₂ of the transitions between bands is already over 1 at 0.3 eV, the lowest energy that is looked at, so no onset is given. A clear window, in which it stays under 1 just above the plasmon, is looked for only where the plasmon lies under 5 eV.", "At 633 nm, depending on the polarisation, the reflectance runs from 35 to 45%, a contrast of 10 points.", "The absorption of a small sphere of it in water has no strong, clear peak between 0.5 and 5 eV, but rises to 48 μm² per μm³ by 5 eV. The sphere's plasmon needs ε₁ near −3.5 and a small ε₂.", "From 0.50 eV to 0.57 eV the crystal is hyperbolic: ε₁ is negative for one polarisation and positive for another, and in both larger in size than ε₂. The loss matters least at 0.54 eV, where ε is −19 + 16i along b and 12 + 9.7i perpendicular to the ab plane. Its lower end is set by the positive ε₁, and just beyond it ε is 11 + 11i perpendicular to the ab plane. Its upper end is set by the negative ε₁, and just beyond it ε is −14 + 14i along b."]}, "run_times": {"this_property": ["r²SCAN+rVV10 single point with independent-particle optics (10 atoms, 240 k-points, 120-point k-mesh for the optics, 167 bands, k·p interpolation between the k-points): 41 s on 16 vCPUs (AMD EPYC)."]}}